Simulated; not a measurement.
{"fragment": "cyclo[C(CH2CH3)CH(O)CHCHCHCH]", "formula": "C8H10O", "face": "Ru(10-11)", "about": "Part of a network of reactions for the thermal atomic layer deposition of Ru on itself. The slab was cut from the crystal at rev-vdW-DF2's lattice (a = 2.711, c = 4.276 Å), and is 6.5 Å thick, with its lowest 50% of atoms held. In rev-vdW-DF2 its surface energy is 10% above that of the lowest face that was tried, (0001). In rev-vdW-DF2's tests of this slab with Cl, CO and an adatom, a finer k-mesh than the energies' moved an energy of adsorption by up to 0.02 eV (1.0%), a wider cell (where the site was the same) by 0.008 eV (0.4%), and more held layers by 0.09 eV (4.8%), where the percentages are of those energies' mean size.", "method": "Plane-wave PAW DFT. rev-vdW-DF2 made the structures and vibrations, from starts that learned potentials proposed, and r²SCAN+rVV10, optB88-vdW and RPBE are single points on those structures. optB88-vdW is close kin to rev-vdW-DF2, so their agreement shows little, and RPBE has no dispersion, so it binds large fragments too weakly. A star marks what is adsorbed. Each fragment is alone in its cell on a clean face, where a film that grows is crowded and rough. Energies are electronic, with no zero-point energy unless they say so. The slab is Ru56, with its lowest 28 atoms held, in a cell of 0.93 nm² by 25 Å, with a dipole correction. Its k-mesh is 2×2 shifted for structures and 3×3 for energies, which are extrapolated from a Gaussian smearing of 0.2 eV. Each energy had a search for lower electronic states. rev-vdW-DF2's also tested for a magnet, and the other methods have spin only where it found one. Free molecules and solids were relaxed in rev-vdW-DF2 too, in cells and meshes of their own, and each method has one cutoff for them and the slab. Atoms count as bonded within 1.22 times the sum of their covalent radii plus 0.1 Å, and hollows of different stacking aren't told apart. Wavenumbers are with the slab held still, so by the reduced mass the stretch of a bond to one of its atoms is too low, by up to about half where that atom is much the lighter.", "search": "The learned potential PET-MAD relaxed 112 starts, which were made by docking it at random sites. It then tried 96 changes to the lowest. Another learned potential relaxed 144 more starts. DFT relaxed 5 of the proposed structures.", "known_errors": ["Against 9 binding energies of H, O and small molecules on Ru, Rh and Ir, derived from measurements, the mean absolute error was 0.33 eV (29% of the mean size) in rev-vdW-DF2, 0.49 (43%) in r²SCAN+rVV10, 0.33 (29%) in optB88-vdW and 0.29 (25%) in RPBE. In rev-vdW-DF2, all of them were too strong. RPBE's error is mostly that of NH₃ and two alkanes, which it binds too weakly or not at all. In rev-vdW-DF2, 7 differences between them of over 0.2 eV (0.61 on average) were 25% off, and 100% had the right sign. So rev-vdW-DF2 missed our pass mark (0.2 eV and 25%, with differences under 50% off and 85% right in sign). Trends between faces are barely tested. No measured case had a halogen, a precursor or a large ligand, or was on Mo or a compound.", "A random 75 early fragments were searched again, about three times as hard and from another seed. In rev-vdW-DF2 that found a state over 0.1 eV lower (3% of a mean formation energy) in 6 of them, by at most 0.8 eV. The larger ones among them had had about 50 to 65 starts on PET-MAD, where later ones have 112."], "first_starts_that_became_something_else_on_PET-MAD": {"cyclo[C(CH2CH3)C(O)CHCHCHCH]* + H*": 22, "[CH3][CH2][C]12[CH][CH][CH][CH][CH]1[O]2*": 4, "cyclo[C(CH2CH3)CH(O)CHCCHCH]* + H*": 3, "cyclo[C(CH2CH3)(CHO)CHCHCHCH]*": 2, "others": 21}, "formation_energy_eV": {"reaction": "8 CH4(g) + H2O(g) → cyclo[C(CH2CH3)CH(O)CHCHCHCH]* + 12 H2(g)", "rev-vdW-DF2": 5.24, "r²SCAN+rVV10": 5.88, "optB88-vdW": 5.31, "RPBE": 8.79, "range": "3.55 eV, 56% of their mean size (0.64 eV without RPBE)", "signs": "agree"}, "in_rev-vdW-DF2": {"bonded": "C to 1 Ru (×5); O to 2 Ru", "bonds_to_the_slab_Å": {"C8–Ru(s)": [2.17], "C9–Ru(s)": [2.44], "C11–Ru(s)": [2.12], "C13–Ru(s)": [2.5], "C15–Ru(s)": [2.15], "O19–Ru(s)": [2.09, 2.1]}, "own_bonds_Å": {"C1–C5": 1.53, "C5–C8": 1.53, "C8–C9": 1.45, "C9–C11": 1.45, "C11–C13": 1.44, "C13–C15": 1.44, "C8–C17": 1.52, "C15–C17": 1.51, "C17–O19": 1.46}, "bader_charge_e": -0.93, "bader_charges_e": {"C1": 0.02, "C5": 0.04, "C8": -0.11, "C9": -0.14, "C11": -0.12, "C13": -0.13, "C15": -0.13, "C17": 0.45, "O19": -0.96}, "work_function_eV": {"clean": 5.2, "with_it": 4.13}, "d_band_centre_of_the_bonded_atoms_when_clean_eV": -1.38, "largest_move_of_a_slab_atom_Å": 0.11, "wavenumbers_cm-1": "58 73 93 117 147 204 230 274 312 334 345 423 438 471 507 557 571 617 726 741 766 788 821 866 883 904 919 940 966 1026 1035 1072 1097 1116 1199 1233 1245 1266 1277 1304 1338 1354 1372 1378 1399 1441 1445 2833 2834 2874 2902 2924 2937 3002 3007 3015 3066", "poses_and_their_eV_above_it_on_the_structures_mesh": [["C to 1 Ru (×5); O to 2 Ru", 0.0], ["C to 1 Ru (×5); O to 2 Ru", 0.1], ["C to 1 Ru (×4); C to 2 Ru; O to 2 Ru", 0.11], ["C to 1 Ru (×3); C to 2 Ru (×2); O to 2 Ru", 0.14], ["C to 1 Ru (×4); C to 2 Ru; O to 1 Ru", 0.24]], "structure_Å": "C1 0.00 0.00 4.17; H2 1.08 -0.02 4.39; H3 -0.47 -0.85 4.69; H4 -0.41 0.92 4.61; C5 -0.27 -0.03 2.66; H6 0.18 0.88 2.20; H7 -1.35 0.04 2.47; C8 0.30 -1.26 1.96; C9 1.75 -1.33 1.94; H10 2.29 -0.40 2.23; C11 2.49 -2.56 2.09; H12 3.47 -2.55 2.59; C13 1.76 -3.79 1.97; H14 2.28 -4.72 2.27; C15 0.32 -3.81 1.90; H16 -0.15 -4.73 2.28; C17 -0.45 -2.56 2.26; H18 -0.72 -2.59 3.34; O19 -1.74 -2.56 1.59; Ru(s) 0.58 -1.19 -0.19; Ru(s) 2.90 -2.59 0.02; Ru(s) 0.58 -3.96 -0.22; Ru(s) -2.08 -1.19 0.06; Ru(s) -2.08 -3.98 0.07"}, "run_times": ["a search for a fragment's poses with the learned potential PET-MAD (75 atoms): 694 s on 16 vCPUs (Intel Xeon).", "relaxations with a learned potential, and not DFT (75 atoms): 13 s on one shared H100.", "rev-vdW-DF2 relaxation of a slab, 6 runs (56 to 75 atoms): 27 to 662 s each on 16 vCPUs (AMD EPYC, Intel Xeon).", "rev-vdW-DF2 single point on a slab, with a search for lower electronic states, 3 runs (56 to 75 atoms): 19 to 729 s each on 16 vCPUs (AMD EPYC, Intel Xeon).", "r²SCAN+rVV10 single point on a slab, with a search for lower electronic states, 2 runs (56 to 75 atoms): 107 to 157 s each on 16 vCPUs (AMD EPYC).", "optB88-vdW single point on a slab, with a search for lower electronic states, 2 runs (56 to 75 atoms): 68 to 92 s each on 16 vCPUs (AMD EPYC, Intel Xeon).", "RPBE single point on a slab, with a search for lower electronic states, 2 runs (56 to 75 atoms): 29 to 103 s each on 16 vCPUs (AMD EPYC, Intel Xeon).", "rev-vdW-DF2 force constants of an adsorbate by finite differences in the DFT code, 4 runs (75 atoms): 424 to 1,103 s each on 16 vCPUs (AMD EPYC, Intel Xeon)."]}